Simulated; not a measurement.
{"material": "amorphous Al₀.₉Zn₀.₁O₁.₄₅ on monolayer WS₂", "family": "amorphous insulators on monolayer channels", "design": {"channel": "WS2", "host": "Al", "guest": "Zn", "share": 0.1, "nitrogen": 0}, "what": "one periodic stack of amorphous Al₀.₉Zn₀.₁O₁.₄₅ and monolayer WS₂, with two interfaces", "formula": "Al50W12Zn6H8O85S24", "method": "A stack is periodic, with one perfect trigonal prismatic sheet of 12 formula units between the two faces of a film of the insulator. The film was melted and quenched alone by the learned potential PET-MAD, with every mass set to 25 u, and four hydrogens on each face, which extra anions balance (two H₂O in an oxide). Restraints kept it within 21 Å, the anions apart, and each hydrogen on an anion near its face. That potential, with D3's dispersion, laid the sheet on the film and set the stack's height. Then r²SCAN+rVV10 relaxed its atoms for up to about eight steps at Γ, and r²SCAN at one other k-point lined up the sheet and the film's middle by the potentials at their atoms. The insulator's edges are medians over 6 cells of the glass alone, which PET-MAD quenched and r²SCAN relaxed. They are from PBE0 with 1/ε∞ of exact exchange, in one snapshot of PET-MAD's zero-point and 300 K vibrations. The sheet is cut from the 2H crystal, as r²SCAN+rVV10 relaxes that. Its edges are the free sheet's in HSE06, each moved as spin–orbit coupling moves r²SCAN's. The code is our DFT code, but for the crystal, the spin–orbit shifts and the glass's ε∞, which are VASP's.", "check_against_measurements": {"summary": "This method failed its check, against 20 barriers for holes by photoemission on MoS₂ and WS₂ of one or more layers. A change of insulator was 1.31 eV off (root mean square), where 0.5 was allowed and predicting no change gives 1.28. The values were 1.0 eV off, and the worst, one each of TiO₂ and ZnO, 2.5 eV. Three changes of channel on silica were 0.95 eV off, against 0.57. Six conduction edges by internal photoemission were from 0.4 eV too low to 1.4 eV too high. These figures are from before hydrogen was tethered to the anions in the melt. The channel's gap, which the barrier for electrons subtracts, is unchecked, as are the density, the permittivity and the bonds.", "properties": {}}, "caveats": ["The barriers rest on the dipoles of the film's faces, which the potential and the assumed amount of hydrogen set, and the standard errors leave that out. The potential feels no long-range field, and nothing keeps a film unpolarised. So a stack's barriers are for the film's middle, between faces whose own can differ by 2 eV. An insulator that is grown on a sheet may meet it quite differently, and its screening of the sheet's gap isn't included.", "A stack has a gap if r²SCAN gives it over 0.3 eV at its one k-point. The others are averaged in, and the mean is unsound if they are the majority.", "By our own rule, a cell is partly crystallised if its cations' strongest Bragg peak is over half a perfect crystal's. Glassy ones have 0.15 to 0.4 of it, and some lie between.", "The hybrid's gaps of these glasses can miss those of real films by about 2 eV either way. Silica's is 9.9 eV against a measured 8.9 (Afanas'ev and Stesmans, 2000).", "The quick quench leaves defects in some films, such as molecules of water, or silicon with under four anions."], "against_photoemission": "This very pair wasn't compared. In the check's Al₂O₃ on monolayer WS₂, the barrier for holes is 0.32 eV above one group's measured value. This design may miss by another amount.", "this_stack": {"electron_barrier_ev": 1.047, "hole_barrier_ev": 3.684, "r2scan_gap_at_one_k_point_ev": 2.445}, "mean_of_all_stacks": {"electron_barrier_ev": 1.627, "hole_barrier_ev": 3.103, "percent_with_a_gap": 100.0}, "partly_crystallised": false, "strongest_bragg_peak_of_the_cations": 0.221, "closest_pair_across_without_hydrogen": {"atoms": "S–O", "angstrom": 3.01}, "hydrogens_on_no_anion": 0, "quench_ps": 14.7, "structure_from_learned_potential": {"lattice_angstrom": [[10.97, 0.0, 0.0], [-5.485, 9.5, 0.0], [0.0, 0.0, 27.153]], "sites_fractional": [["W", 0.1694, 0.671, 0.0563], ["S", 0.8371, 0.3383, 0.9988], ["S", 0.8366, 0.3378, 0.1133], ["W", 0.3373, 0.0054, 0.0564], ["S", 0.0027, 0.6718, 0.999], ["S", 0.0034, 0.6715, 0.1138], ["W", 0.1707, 0.1716, 0.0567], ["S", 0.8371, 0.8388, 0.0001], ["S", 0.837, 0.8375, 0.1147], ["W", 0.3374, 0.5052, 0.0563], ["S", 0.0038, 0.1709, 0.9992], ["S", 0.0045, 0.173, 0.1142], ["W", 0.5043, 0.8379, 0.0565], ["S", 0.1705, 0.5051, 0.9987], ["S", 0.1703, 0.5054, 0.1135], ["W", 0.5042, 0.3384, 0.0569], ["S", 0.1701, 0.0048, 0.9991], ["S", 0.1708, 0.005, 0.1141], ["W", 0.6705, 0.6712, 0.0571], ["S", 0.3379, 0.3386, 0.9992], ["S", 0.3376, 0.3397, 0.1141], ["W", 0.8375, 0.005, 0.0571], ["S", 0.5052, 0.6714, 0.9991], ["S", 0.5032, 0.6715, 0.114], ["W", 0.6702, 0.1705, 0.0563], ["S", 0.3371, 0.8377, 0.9992], ["S", 0.3364, 0.8375, 0.1136], ["W", 0.8365, 0.5048, 0.0565], ["S", 0.5041, 0.1723, 0.9991], ["S", 0.5043, 0.1716, 0.114], ["W", 0.0039, 0.8387, 0.0568], ["S", 0.6699, 0.5047, 0.9996], ["S", 0.6713, 0.5052, 0.1144], ["W", 0.0039, 0.338, 0.0562], ["S", 0.6711, 0.0039, 0.9991], ["S", 0.6698, 0.0044, 0.1141], ["O", 0.6937, 0.5064, 0.4932], ["O", 0.3609, 0.7411, 0.802], ["O", 0.4399, 0.6619, 0.5981], ["Al", 0.7737, 0.2052, 0.3301], ["Al", 0.2703, 0.0969, 0.4612], ["O", 0.8149, 0.7577, 0.6755], ["O", 0.2871, 0.1673, 0.7504], ["O", 0.8989, 0.771, 0.4546], ["Al", 0.1814, 0.7475, 0.3251], ["Al", 0.0566, 0.3845, 0.6216], ["Al", 0.1935, 0.488, 0.7184], ["O", 0.6255, 0.7765, 0.476], ["O", 0.1348, 0.9924, 0.5025], ["O", 0.4739, 0.836, 0.6969], ["Al", 0.5301, 0.7609, 0.6521], ["Al", 0.5175, 0.8172, 0.8398], ["Zn", 0.4775, 0.9365, 0.4755], ["O", 0.7905, 0.1471, 0.5695], ["Zn", 0.715, 0.5276, 0.5709], ["O", 0.8904, 0.9877, 0.5018], ["O", 0.4317, 0.5537, 0.5024], ["Al", 0.6501, 0.1338, 0.7938], ["O", 0.6782, 0.1393, 0.7246], ["O", 0.7225, 0.4473, 0.2534], ["Al", 0.9545, 0.478, 0.365], ["O", 0.3817, 0.2782, 0.4833], ["O", 0.5526, 0.4074, 0.7292], ["Al", 0.5734, 0.6247, 0.3514], ["O", 0.1407, 0.5981, 0.365], ["Al", 0.8371, 0.4597, 0.648], ["O", 0.0976, 0.7039, 0.8469], ["O", 0.6905, 0.4902, 0.6432], ["O", 0.2548, 0.0931, 0.5922], ["O", 0.9702, 0.9452, 0.5903], ["Al", 0.0787, 0.4421, 0.5066], ["Al", 0.7821, 0.5982, 0.4356], ["O", 0.5744, 0.6978, 0.8351], ["O", 0.2047, 0.168, 0.3154], ["Zn", 0.9624, 0.1241, 0.553], ["O", 0.1429, 0.4791, 0.8478], ["Zn", 0.5029, 0.5547, 0.7786], ["Zn", 0.8541, 0.7734, 0.5227], ["O", 0.4802, 0.4705, 0.3097], ["Al", 0.0468, 0.802, 0.8134], ["Al", 0.859, 0.3111, 0.7296], ["Al", 0.3777, 0.4933, 0.6313], ["O", 0.175, 0.5673, 0.4641], ["O", 0.7478, 0.6792, 0.9089], ["O", 0.3211, 0.3206, 0.6645], ["Al", 0.6371, 0.9957, 0.5863], ["Al", 0.9215, 0.7293, 0.3348], ["O", 0.5373, 0.8822, 0.5381], ["O", 0.0717, 0.2351, 0.6081], ["O", 0.9085, 0.3392, 0.6601], ["O", 0.6958, 0.6643, 0.7528], ["O", 0.8856, 0.7945, 0.8188], ["O", 0.2275, 0.8574, 0.5947], ["Al", 0.6379, 0.5394, 0.2675], ["O", 0.3979, 0.5744, 0.3952], ["Al", 0.3677, 0.2975, 0.3295], ["O", 0.4082, 0.8129, 0.4164], ["Al", 0.0854, 0.6709, 0.5879], ["O", 0.0101, 0.6257, 0.6473], ["Al", 0.495, 0.8805, 0.3577], ["O", 0.687, 0.0699, 0.4616], ["O", 0.9956, 0.5046, 0.2083], ["O", 0.6374, 0.4923, 0.8311], ["Al", 0.2305, 0.6702, 0.8488], ["O", 0.8526, 0.9718, 0.412], ["O", 0.8935, 0.3869, 0.3082], ["O", 0.5168, 0.1773, 0.8045], ["O", 0.9718, 0.9918, 0.7434], ["O", 0.2168, 0.4847, 0.6556], ["Al", 0.7804, 0.248, 0.4457], ["O", 0.302, 0.4778, 0.7647], ["Al", 0.1198, 0.0155, 0.3501], ["O", 0.6482, 0.2048, 0.2818], ["O", 0.8287, 0.4366, 0.583], ["Al", 0.7477, 0.9524, 0.463], ["Al", 0.2722, 0.6318, 0.4112], ["Al", 0.5668, 0.322, 0.4882], ["O", 0.5145, 0.6022, 0.675], ["Al", 0.0195, 0.6379, 0.7119], ["O", 0.1821, 0.6445, 0.7258], ["Al", 0.513, 0.1512, 0.3985], ["Al", 0.9875, 0.9586, 0.4519], ["Al", 0.1118, 0.9246, 0.5647], ["O", 0.6219, 0.9878, 0.825], ["O", 0.5179, 0.0129, 0.6244], ["O", 0.8682, 0.3041, 0.3906], ["O", 0.095, 0.5114, 0.5702], ["Al", 0.5182, 0.0339, 0.6929], ["O", 0.8889, 0.345, 0.4959], ["Al", 0.3452, 0.7896, 0.7429], ["O", 0.0388, 0.3569, 0.7473], ["O", 0.7975, 0.3055, 0.7931], ["Al", 0.9024, 0.4987, 0.2598], ["O", 0.0049, 0.6616, 0.2927], ["O", 0.5936, 0.5977, 0.2157], ["Al", 0.1148, 0.0862, 0.7806], ["O", 0.1273, 0.8576, 0.3516], ["O", 0.6444, 0.2897, 0.4357], ["Al", 0.8711, 0.8106, 0.7433], ["O", 0.6288, 0.5856, 0.4089], ["O", 0.3986, 0.0519, 0.4479], ["O", 0.5934, 0.2326, 0.5357], ["Al", 0.3468, 0.0687, 0.7838], ["O", 0.4286, 0.1327, 0.6716], ["Zn", 0.6683, 0.383, 0.7803], ["O", 0.3481, 0.3816, 0.5782], ["O", 0.3762, 0.96, 0.7428], ["O", 0.1411, 0.0634, 0.4148], ["Al", 0.1446, 0.3628, 0.8001], ["Al", 0.7693, 0.2864, 0.5482], ["Al", 0.2275, 0.2279, 0.6123], ["O", 0.8546, 0.4766, 0.718], ["O", 0.4434, 0.2333, 0.3666], ["Al", 0.5387, 0.715, 0.5402], ["O", 0.8791, 0.5847, 0.3843], ["Al", 0.3123, 0.3762, 0.5153], ["Al", 0.7244, 0.682, 0.846], ["O", 0.1324, 0.3139, 0.5094], ["O", 0.7345, 0.6564, 0.3163], ["O", 0.8196, 0.083, 0.3167], ["O", 0.6155, 0.8098, 0.3499], ["O", 0.5925, 0.0712, 0.3651], ["Al", 0.6597, 0.5774, 0.6936], ["O", 0.0115, 0.7606, 0.7481], ["Al", 0.8124, 0.8353, 0.6201], ["Al", 0.8053, 0.9442, 0.3485], ["O", 0.3596, 0.8241, 0.3152], ["O", 0.1191, 0.2091, 0.8204], ["O", 0.6896, 0.8991, 0.6269], ["O", 0.1808, 0.9796, 0.8129], ["O", 0.3811, 0.7567, 0.8895], ["Al", 0.405, 0.262, 0.7036], ["O", 0.9946, 0.734, 0.5528], ["Al", 0.3636, 0.0288, 0.6158], ["Al", 0.5154, 0.6183, 0.4454], ["O", 0.6993, 0.71, 0.5691], ["O", 0.9377, 0.9028, 0.3343], ["H", 0.5522, 0.1296, 0.2806], ["H", 0.6649, 0.3015, 0.2678], ["H", 0.9674, 0.4184, 0.191], ["H", 0.5284, 0.6314, 0.2174], ["H", 0.3842, 0.7809, 0.9239], ["H", 0.6044, 0.4374, 0.8609], ["H", 0.8427, 0.7167, 0.9201], ["H", 0.0488, 0.4415, 0.8609]]}, "structure_after_r2scan": {"lattice_angstrom": [[10.97, 0.0, 0.0], [-5.485, 9.5, 0.0], [0.0, 0.0, 27.153]], "sites_fractional": [["W", 0.1849, 0.7007, 0.0587], ["S", 0.8521, 0.3676, 0.0004], ["S", 0.8504, 0.3661, 0.1157], ["W", 0.3521, 0.0347, 0.0586], ["S", 0.0186, 0.7014, 0.0008], ["S", 0.0183, 0.7, 0.1166], ["W", 0.1857, 0.2012, 0.0588], ["S", 0.8536, 0.8687, 0.0021], ["S", 0.852, 0.8674, 0.1169], ["W", 0.3523, 0.5345, 0.0585], ["S", 0.0189, 0.2006, 0.001], ["S", 0.0191, 0.2018, 0.1167], ["W", 0.5189, 0.8675, 0.0585], ["S", 0.1853, 0.5344, 0.0006], ["S", 0.1857, 0.5342, 0.1161], ["W", 0.5194, 0.368, 0.0587], ["S", 0.1851, 0.0344, 0.001], ["S", 0.1863, 0.0348, 0.1168], ["W", 0.6856, 0.7005, 0.0588], ["S", 0.3522, 0.3676, 0.0009], ["S", 0.3528, 0.3683, 0.1165], ["W", 0.8523, 0.0348, 0.059], ["S", 0.5193, 0.7008, 0.0008], ["S", 0.5187, 0.7012, 0.1163], ["W", 0.685, 0.2004, 0.058], ["S", 0.3517, 0.8676, 0.0008], ["S", 0.352, 0.8676, 0.1163], ["W", 0.8518, 0.534, 0.0584], ["S", 0.5184, 0.2013, 0.0005], ["S", 0.5193, 0.201, 0.1163], ["W", 0.0195, 0.8678, 0.0592], ["S", 0.6854, 0.5344, 0.0007], ["S", 0.6862, 0.5341, 0.1165], ["W", 0.0185, 0.3675, 0.0584], ["S", 0.6859, 0.0336, 0.0006], ["S", 0.6849, 0.0345, 0.1164], ["O", 0.6907, 0.4978, 0.4926], ["O", 0.3495, 0.7351, 0.8015], ["O", 0.4386, 0.652, 0.5988], ["Al", 0.7702, 0.1983, 0.329], ["Al", 0.267, 0.0893, 0.4604], ["O", 0.8092, 0.7465, 0.6751], ["O", 0.2798, 0.1582, 0.7506], ["O", 0.8951, 0.7641, 0.4533], ["Al", 0.179, 0.7399, 0.3242], ["Al", 0.0503, 0.375, 0.6202], ["Al", 0.1807, 0.478, 0.7167], ["O", 0.6224, 0.7688, 0.4756], ["O", 0.1308, 0.9849, 0.5015], ["O", 0.4671, 0.8274, 0.6968], ["Al", 0.5259, 0.7521, 0.6529], ["Al", 0.5112, 0.8035, 0.8372], ["Zn", 0.4738, 0.9273, 0.4749], ["O", 0.7846, 0.1376, 0.5693], ["Zn", 0.7092, 0.5183, 0.5699], ["O", 0.8866, 0.9795, 0.5008], ["O", 0.4294, 0.5459, 0.502], ["Al", 0.6426, 0.1247, 0.7928], ["O", 0.6704, 0.1318, 0.7234], ["O", 0.724, 0.4437, 0.2508], ["Al", 0.9514, 0.4701, 0.3643], ["O", 0.3784, 0.2698, 0.483], ["O", 0.5448, 0.3974, 0.7306], ["Al", 0.5719, 0.6172, 0.3506], ["O", 0.1374, 0.5899, 0.364], ["Al", 0.832, 0.4516, 0.6468], ["O", 0.0937, 0.6974, 0.8485], ["O", 0.6819, 0.4777, 0.6423], ["O", 0.2495, 0.0849, 0.5913], ["O", 0.9647, 0.9351, 0.5898], ["Al", 0.0749, 0.4336, 0.5055], ["Al", 0.7794, 0.5908, 0.4349], ["O", 0.5579, 0.6779, 0.8255], ["O", 0.2045, 0.1593, 0.3135], ["Zn", 0.9546, 0.1108, 0.5534], ["O", 0.1395, 0.4702, 0.8479], ["Zn", 0.4916, 0.5523, 0.7689], ["Zn", 0.8489, 0.7648, 0.5214], ["O", 0.4803, 0.4627, 0.3089], ["Al", 0.04, 0.793, 0.8148], ["Al", 0.8483, 0.3046, 0.7292], ["Al", 0.3732, 0.4841, 0.6318], ["O", 0.1716, 0.5594, 0.463], ["O", 0.7175, 0.7293, 0.905], ["O", 0.3165, 0.3119, 0.6641], ["Al", 0.631, 0.9862, 0.5862], ["Al", 0.9202, 0.7231, 0.3344], ["O", 0.5315, 0.8718, 0.5381], ["O", 0.0663, 0.226, 0.607], ["O", 0.9036, 0.3325, 0.659], ["O", 0.6971, 0.6493, 0.7532], ["O", 0.8817, 0.792, 0.8184], ["O", 0.2225, 0.8492, 0.5937], ["Al", 0.6397, 0.5353, 0.2666], ["O", 0.3947, 0.5665, 0.3944], ["Al", 0.3659, 0.2906, 0.3287], ["O", 0.406, 0.8054, 0.4153], ["Al", 0.0801, 0.6628, 0.5867], ["O", 0.0033, 0.6197, 0.6459], ["Al", 0.4931, 0.8731, 0.3566], ["O", 0.6833, 0.0614, 0.461], ["O", 0.0039, 0.4969, 0.2102], ["O", 0.6722, 0.4981, 0.8407], ["Al", 0.2249, 0.6611, 0.8499], ["O", 0.8501, 0.9654, 0.411], ["O", 0.8892, 0.38, 0.3076], ["O", 0.5086, 0.1669, 0.8048], ["O", 0.9665, 0.9826, 0.7415], ["O", 0.2102, 0.4745, 0.6544], ["Al", 0.7771, 0.2392, 0.4447], ["O", 0.289, 0.4668, 0.7622], ["Al", 0.1189, 0.0086, 0.349], ["O", 0.6468, 0.1987, 0.2797], ["O", 0.8236, 0.4284, 0.5818], ["Al", 0.7444, 0.9442, 0.4618], ["Al", 0.2691, 0.6243, 0.4102], ["Al", 0.5629, 0.3135, 0.4873], ["O", 0.5094, 0.5932, 0.6773], ["Al", 0.0122, 0.6312, 0.7106], ["O", 0.1743, 0.6366, 0.7236], ["Al", 0.5085, 0.1425, 0.3978], ["Al", 0.9851, 0.9519, 0.451], ["Al", 0.1071, 0.9162, 0.5636], ["O", 0.6154, 0.9749, 0.8218], ["O", 0.5115, 0.004, 0.624], ["O", 0.8655, 0.2958, 0.3898], ["O", 0.0897, 0.5029, 0.5691], ["Al", 0.5101, 0.0252, 0.6924], ["O", 0.8847, 0.3358, 0.4952], ["Al", 0.3356, 0.7814, 0.7421], ["O", 0.0275, 0.3498, 0.7468], ["O", 0.7871, 0.2977, 0.7924], ["Al", 0.9024, 0.4929, 0.2588], ["O", 0.0028, 0.6555, 0.2924], ["O", 0.5989, 0.6029, 0.2167], ["Al", 0.1062, 0.0763, 0.7801], ["O", 0.1271, 0.8514, 0.3511], ["O", 0.6408, 0.2803, 0.4351], ["Al", 0.8681, 0.8016, 0.7436], ["O", 0.6262, 0.5789, 0.4084], ["O", 0.3947, 0.0429, 0.4475], ["O", 0.589, 0.2239, 0.5349], ["Al", 0.3386, 0.0589, 0.7844], ["O", 0.421, 0.1237, 0.6711], ["Zn", 0.6555, 0.3762, 0.7856], ["O", 0.3432, 0.3738, 0.5779], ["O", 0.368, 0.9522, 0.7421], ["O", 0.1382, 0.0563, 0.4137], ["Al", 0.1341, 0.3535, 0.7989], ["Al", 0.7648, 0.2774, 0.5474], ["Al", 0.2227, 0.2197, 0.6116], ["O", 0.8477, 0.4706, 0.716], ["O", 0.4368, 0.2268, 0.3684], ["Al", 0.5346, 0.7057, 0.5401], ["O", 0.8769, 0.5768, 0.3841], ["Al", 0.3091, 0.3684, 0.5147], ["Al", 0.7157, 0.6814, 0.8438], ["O", 0.1298, 0.3069, 0.508], ["O", 0.7338, 0.6489, 0.3165], ["O", 0.8162, 0.0761, 0.3158], ["O", 0.614, 0.8026, 0.3491], ["O", 0.5885, 0.0644, 0.3638], ["Al", 0.6583, 0.5657, 0.6936], ["O", 0.008, 0.7525, 0.7487], ["Al", 0.8073, 0.8254, 0.6198], ["Al", 0.8039, 0.9379, 0.3473], ["O", 0.3571, 0.8147, 0.3143], ["O", 0.1049, 0.1981, 0.819], ["O", 0.6843, 0.8892, 0.6267], ["O", 0.1729, 0.9715, 0.8133], ["O", 0.3813, 0.7428, 0.8882], ["Al", 0.3981, 0.2523, 0.704], ["O", 0.9898, 0.726, 0.5513], ["Al", 0.3577, 0.0205, 0.6152], ["Al", 0.512, 0.611, 0.4447], ["O", 0.6956, 0.7012, 0.5686], ["O", 0.9365, 0.8964, 0.3335], ["H", 0.554, 0.1203, 0.2739], ["H", 0.6649, 0.2938, 0.2645], ["H", 0.023, 0.4215, 0.2058], ["H", 0.5425, 0.6468, 0.2185], ["H", 0.4003, 0.7395, 0.9229], ["H", 0.6604, 0.4525, 0.8721], ["H", 0.8071, 0.7855, 0.9202], ["H", 0.0525, 0.4278, 0.8665]]}, "definitions": "The barrier for holes is the channel's valence edge less the insulator's, and that for electrons is the insulator's conduction edge less the channel's. By our own rule, the glass's valence edge passes over one filled level for every 20 anions, which in oxides usually puts it 0.2 to 0.7 eV under the highest, and with nitrogen can put it further. Its conduction edge passes over up to as many empty levels that are spread over fewer than ten atoms.", "run_times": ["r²SCAN and HSE06 on the channel in our DFT code, 2 runs (3 to 12 atoms): 22 to 28 s each on 16 vCPUs (AMD EPYC, Intel Xeon).", "melt, quench and vibrations of the glass with PET-MAD, 6 runs (125 atoms): 2,875 to 2,987 s each on 4 vCPUs (AMD EPYC).", "r²SCAN relaxation of the glass in our DFT code, 6 runs (125 atoms): 141 to 419 s each on 16 vCPUs (AMD EPYC, Intel Xeon).", "levels of the glass in our DFT code, once with HSE06 and twice with dielectric-dependent PBE0, 6 runs (125 atoms): 167 to 326 s each on 16 vCPUs (AMD EPYC, Intel Xeon).", "melt and quench of the film with PET-MAD, 16 runs (149 atoms): 845 to 3,243 s each on 4 vCPUs (AMD EPYC, Intel Xeon).", "relaxation of the sheet on the film with PET-MAD and D3, 16 runs (185 atoms): 452 to 925 s each on 4 vCPUs (AMD EPYC).", "r²SCAN+rVV10 relaxation of the stack in our DFT code, 16 runs (185 atoms): 41 to 260 s each on 16 vCPUs (AMD EPYC, Intel Xeon)."]}